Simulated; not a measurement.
{"formula": "LiY(BH4)4", "space_group": "P-42m", "property": "electronic permittivity and Born charges", "method": {"name": "HSE06 perturbation theory, with the ions held, on the structure from r²SCAN+rVV10", "program": "dft", "known_error": "In our tests of HSE06 on 19 crystals without moments, the electronic permittivity was typically 2% from the measured one, and at worst 35% too low."}, "notes": ["The indices and the reflectance, at normal incidence, hold well below the gap and above the vibrations, and the polarisability is by Clausius and Mossotti's relation. A single permittivity is a mean over directions, and the single index and the reflectance follow from the mean electronic permittivity. The principal indices are listed lowest first, and the birefringence is their spread.", "Tensors have x along a and y in the plane of a and b, and a Born tensor is that of the atom at its site's listed position, with a row for each direction of the field. An element's sites are numbered in the structure's order.", "The structure's stability wasn't tested in HSE06.", "The remaining notes are on the crystal's structure and ground state.", "The gap in r²SCAN+rVV10 is typically 20 to 30% too narrow, by our tests."], "structure": {"cell": {"a": 6.127, "c": 5.538}, "sites": [["Li", "1a", 0, 0, 0], ["Y", "1d", 0.5, 0.5, 0], ["B", "4n", 0.2517, 0.2517, 0.2197], ["H", "4n", 0.131, 0.131, 0.3258], ["H", "4n", 0.2344, 0.2344, 0.9974], ["H", "8o", 0.2131, 0.4442, 0.2664]], "relaxed_in": "r²SCAN+rVV10", "starting_structure": "a calculated one from the Materials Project"}, "values": {"electronic_permittivity": 2.49, "refractive_index": 1.58, "principal_refractive_indices": [1.529, 1.6, 1.6], "birefringence": 0.071, "reflectance_below_the_gap": 0.05, "electronic_polarisability_Å3_per_formula_unit": 16.4, "electronic_permittivity_tensor": [[2.56, 0, 0], [0, 2.56, 0], [0, 0, 2.34]], "born_charges_e": [{"site": "Li", "mean": 1.14, "tensor": [[1.34, 0, 0], [0, 1.34, 0], [0, 0, 0.74]]}, {"site": "Y", "mean": 2.76, "tensor": [[3.01, 0, 0], [0, 3.01, 0], [0, 0, 2.26]]}, {"site": "B", "mean": 0.05, "tensor": [[0.04, -0.01, 0.01], [-0.01, 0.04, 0.01], [0.01, 0.01, 0.06]]}, {"site": "H1", "mean": -0.18, "tensor": [[-0.21, -0.17, 0.08], [-0.17, -0.21, 0.08], [0.04, 0.04, -0.1]]}, {"site": "H2", "mean": -0.32, "tensor": [[-0.26, -0.17, 0.06], [-0.17, -0.26, 0.06], [0.01, 0.01, -0.45]]}, {"site": "H3", "mean": -0.26, "tensor": [[-0.19, -0.14, 0.07], [-0.05, -0.47, 0], [0.07, 0.06, -0.13]]}]}, "ground_state": {"method": "r²SCAN+rVV10", "program": "dft", "energy_above_hull_meV_per_atom": 15, "magnetic_order": "none"}, "run_times": {"this_property": ["HSE06 single point (22 atoms, 3×3×3 k-mesh): 10 s on 16 vCPUs (AMD EPYC).", "HSE06 DFPT permittivity and Born charges with their ground state (22 atoms, 3×3×3 k-mesh, further k-points of its own for the field's response): 32 s on 16 vCPUs (AMD EPYC).", "Together these used 11 vCPU-minutes."]}}